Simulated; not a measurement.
{"formula": "SiO2", "space_group": "C2/c", "property": "point defect", "of": {"defect": "O vacancy", "site": ["O", "8f", 0.2343, 0.3536, 0.6721]}, "method": {"name": "r²SCAN supercell at one k-point, searched from several starting structures in PBEsol, corrected for its size, and set against HSE06's band edges", "program": "VASP 6.6.1, with our DFT code for the band edges and the permittivity, and pydefect 0.10.1 for the correction", "known_error": "Seven anion vacancies' levels were 0.6 eV from measured ones on average; formation energies were 0.5 eV off for Schottky and Frenkel pairs, nearly all in halides, and a like calculation of neutral oxygen vacancies was 0.8 eV off."}, "notes": ["Charges from +2 to 0 were calculated, in a supercell of 96 atoms whose images lie 11.3 Å apart. There, at one mean-value k-point, away from Γ, VASP relaxed ten defect structures with PBEsol, and then, with r²SCAN, the best at each charge that the defect held. A relaxation stops, often at its first step in the second functional, once it is predicted to gain under 4 meV more in the first or 8 meV in the second, and that gain is counted. One that runs out of steps may have up to 50 meV left. The size correction (after Kumagai and Oba) uses a static permittivity of 5.0 to 5.2 by axis. Of three sites it is on the one that is lowest at a charge of +2, by 0.19 and 2.43 eV in PBEsol. Its other charges were started only there, and on another site its levels may differ. Of the five sites that O has, only three were calculated.", "The remaining notes are on the crystal's structure and ground state.", "The measured crystal that matches it was made under high pressure, and may be only metastable at normal pressure.", "A real form can lie above another if it is made at high pressure or temperature. DFT can also misrank two forms, as r²SCAN puts rutile above anatase, and hcp Co above bcc.", "The gap in r²SCAN is typically 20 to 30% too narrow, by our tests."], "caution": "Some of these results are doubtful; see the notes after them.", "structure": {"cell": {"a": 7.148, "b": 12.396, "c": 7.134, "beta": 119.56}, "sites": [["Si", "8f", 0.1822, 0.1415, 0.0725], ["Si", "8f", 0.216, 0.4081, 0.4588], ["O", "4c", 0.25, 0.25, 0], ["O", "4e", 0, 0.3659, 0.25], ["O", "8f", 0.0759, 0.1261, 0.5606], ["O", "8f", 0.209, 0.4617, 0.977], ["O", "8f", 0.2343, 0.3536, 0.6721]], "relaxed_in": "r²SCAN", "starting_structure": "a measured one from the Crystallography Open Database"}, "values": {"host_band_gap_eV": 7.71, "stable_charges": [2, 0], "further_charges_may_be_stable": true, "transition_levels": [{"charges": "+2/0", "above_valence_band_eV": 3.28, "below_conduction_band_eV": 4.42}], "formation_energy_with_fermi_level_at_valence_band_top_eV": {"+2": -5.27, "0": 1.29}, "formation_energy_with_fermi_level_in_mid_gap_eV": 1.29, "growth_for_these_energies": {"favours_the_defect": "most", "chemical_potentials_from_elements_at_0_K_eV": {"O": -4.51}, "in_equilibrium_with": ["elemental Si"]}, "opposite_growth": {"chemical_potentials_from_elements_at_0_K_eV": {"O": -1.1}, "in_equilibrium_with": ["O₂ gas at 1000 K and 1 bar"], "adds_to_formation_energy_eV": 3.41}}, "ground_state": {"method": "r²SCAN", "program": "our DFT code", "energy_above_hull_meV_per_atom": 14, "magnetic_order": "none"}, "notes_on_the_results": {"notes": ["Aligned by the mean electrostatic potential, HSE06's valence-band top lies 0.88 eV below r²SCAN's, and its conduction-band bottom 0.29 eV above r²SCAN's, whose gap is 6.53 eV with the supercell's settings. Unless it is said below, a deep level stays put while those edges move, so its depth changes by that edge's shift.", "The level (+2/0) takes more than one electron at once (negative U), and there the charge +1 lies 1.62 eV higher.", "At a charge of +2, one Si atom nearby moves 1.2 Å away from the site, and then has 4 O at 1.58 to 1.81 Å, while one other Si atom moves 1.1 Å away from the site. At a charge of 0, its 2 nearest Si (at first 1.61 Å away) move about 0.3 Å inwards.", "No run was made at a negative charge, since the search stops where PBEsol shows no level of the defect's own for more electrons, so such a state isn't ruled out.", "With the Fermi level at the valence-band top, the formation energy is −0.37 eV at a charge of +1. By these runs that charge is never stable.", "O₂ is taken as no richer than at 1000 K and 1 bar, and all else is at 0 K. With the Fermi level less than 2.63 eV above the valence-band top its energy is below zero, so it would form until it had pushed the Fermi level back.", "Only the nearest neighbours are listed, so longer bonds may be left out. HSE06 often makes so wide a gap too narrow, by a few tenths of an eV or, in the widest, by over 2 eV, so levels may lie further from one edge or both than is given, and one just inside the true gap may be missed. The edges' error also passes into the formation energies of charged states, and of those with a shallow or localised carrier.", "The remaining notes are on the crystal's structure and ground state.", "The crystal lies 14 meV per atom above another structure of this formula, a measured one (COD 9005017) in space group P3_221."]}, "run_times": {"this_property": ["Our DFT code, r²SCAN single point (24 atoms, 40 k-points): 9 s on 4 vCPUs (Intel Xeon Platinum 8488C).", "Our DFT code, HSE06 single point with band energies (24 atoms, 3×3×3 k-mesh, bands at 1 k-point): 50 s on 16 vCPUs (Intel Xeon).", "Our DFT code, r²SCAN single point with band energies (24 atoms, 4×4×4 k-mesh, bands at 4 k-points): 15 s on 4 vCPUs (Intel Xeon 6975P-C).", "Our DFT code, r²SCAN DFPT Γ-point phonons, permittivity and Born charges with their ground state (24 atoms, 40 k-points, further k-points of its own for the field's response): 2.4 min on 4 vCPUs (Intel Xeon 6975P-C).", "pydefect, finite-size charge corrections, 8 runs: 2 to 3 s each on 4 vCPUs, summing to 20 s.", "Its runs, timed or not, include those on the perfect crystal, and any on an element, but not those behind its hull of competing phases."]}}